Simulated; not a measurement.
{"formula": "ScInTe3", "space_group": "Cmc2_1", "property": "Bader charges", "method": {"name": "r²SCAN+rVV10, with Bader's analysis of the density", "program": "our DFT code", "known_error": "In our tests on over 100 crystals, our DFT code's and VASP's mean charges of an element differed by 0.01 e in the median, and by about 0.3 e at most, in perchlorates, where our DFT code's match a calculation with all the electrons."}, "notes": ["Sites are numbered by element in the order of the structure's list, and are given only where an element's atoms differ by 0.05 e or more.", "A Bader charge is not an oxidation state: in a salt it's usually smaller, and in an alloy it also counts how the atoms share the space.", "Our own script averages the atoms' charges, and gives any maximum of the density on a bond between two like atoms of a non-metal or metalloid to those atoms.", "The values leave out spin–orbit coupling.", "The remaining notes are on the crystal's structure and ground state.", "Without spin–orbit coupling, a narrow gap in r²SCAN+rVV10 of a compound of Sb, Te, Hg or Tl can be too wide as well as too narrow.", "With spin–orbit coupling a gap in r²SCAN+rVV10 is usually too narrow, so it needn't be nearer the real one than the gap without."], "values": {"mean_charges_e": {"Sc": 1.71, "In": 0.8, "Te": -0.83}, "charges_of_unlike_sites_e": {"Te1": -0.66, "Te2": -1.01, "Te3": -0.83}, "mean_basin_volumes_Å3": {"Sc": 12.0, "In": 23.6, "Te": 43.2}}, "structure": {"cell": {"a": 4.281, "b": 21.829, "c": 7.065}, "sites": [["Sc", "4a", 0, 0.1675, 0], ["In", "4a", 0, 0.3808, 0.0805], ["Te", "4a", 0, 0.0582, 0.7543], ["Te", "4a", 0, 0.2683, 0.2817], ["Te", "4a", 0, 0.3965, 0.6951]], "relaxed_in": "r²SCAN+rVV10", "starting_structure": "a calculated one from the Alexandria database"}, "ground_state": {"method": "r²SCAN+rVV10", "program": "our DFT code", "energy_above_hull_meV_per_atom": 14, "magnetic_order": "none"}, "run_times": {"this_property": ["Our DFT code, r²SCAN+rVV10 single point with Bader charges (10 atoms, 120 k-points): 36 s on 4 vCPUs (AMD EPYC)."]}}